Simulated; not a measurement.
{"formula": "NbTe2", "space_group": "P-3m1", "property": "plasma frequency and Fermi velocity", "method": {"name": "r²SCAN+rVV10", "program": "The DFT code and BoltzTraP2 26.3.1", "known_error": "In our tests on 28 metals, its plasma frequencies missed the measured ones by 13% in the median and were mostly too high, most of all in the magnets Fe and FeSn, at 1.7 and 2.6 times the measured."}, "notes": ["BoltzTraP2 interpolated the bands from 148 irreducible k-points. The sums over the Fermi surface are at 300 K, without spin–orbit coupling. The plasma frequency is Drude's, unscreened. All electrons are taken to have one mean free path λ, which isn't calculated. Correlations that make electrons heavier are left out.", "These are the figures of the magnetic order that is given, and can change much with that order.", "The remaining notes are on the crystal's structure and ground state.", "A real form can lie above another if it is made at high pressure or temperature. DFT can also misrank two forms, as r²SCAN puts rutile above anatase, and hcp Co above bcc."], "caution": "The crystal's structure or ground state is in some doubt; see the notes after the results.", "structure": {"cell": {"a": 3.696, "c": 6.896}, "sites": [["Nb", "1a", 0, 0, 0], ["Te", "2d", "1/3", "2/3", 0.263]], "relaxed_in": "r²SCAN+rVV10", "starting_structure": "a calculated one from the Materials Project"}, "values": {"plasma_frequency_eV": 3.37, "rms_fermi_velocity_1e5_m_per_s": 4.49, "resistivity_times_mean_free_path_1e-16_ohm_m2": 20.6, "lowest_plasma_frequency_eV": 1.4, "highest_plasma_frequency_eV": 4.01, "resistivity_times_mean_free_path_along_best_axis_1e-16_ohm_m2": 14.8, "resistivity_times_mean_free_path_along_worst_axis_1e-16_ohm_m2": 94.0}, "ground_state": {"method": "r²SCAN+rVV10", "program": "dft", "energy_above_hull_meV_per_atom": 33, "magnetic_order": "antiferromagnetic", "kind_of_order_is_decided_in_this_method": false}, "notes_on_the_results": {"notes": ["The plasma frequency is 4.01 eV in the ab plane and 1.40 along c, with a root mean square of 3.37.", "The resistivity times λ is 14.8 × 10⁻¹⁶ Ω m² in the ab plane and 94.0 along c, with a harmonic mean of 20.6.", "The remaining notes are on the crystal's structure and ground state.", "The crystal lies 33 meV per atom above another structure of this formula, a measured one (COD 2310357) in space group C2/m.", "The magnetic order is undecided, since the lowest states are too close to rank with confidence. Only some starts reach its moments, and DFT often gives such a metal moments that the real one lacks, so this one's may not be real."]}, "run_times": {"this_property": ["r²SCAN+rVV10 single point with band energies, 3 runs (6 atoms, 1,620 k-points, spin-polarised): from 13 s (bands at 77 k-points) to 32 s (bands at 320 k-points) on 16 vCPUs (AMD EPYC), summing to 74 s.", "BoltzTraP2, band interpolation and Boltzmann transport, 2 runs (6 atoms, 12 bands): 6 s (77 irreducible k-points) and 8 s (148 irreducible k-points) on 4 vCPUs (AMD EPYC).", "Together these used 21 vCPU-minutes."]}}